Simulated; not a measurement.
{"formula": "Y3ScO4Br4", "space_group": "Amm2", "property": "relaxed structure and formation energy", "method": {"name": "r²SCAN+rVV10", "program": "dft", "known_error": "On layered crystals in our tests, it missed measured formation enthalpies by 0.08 eV per atom and volumes by 1.9% on average. Its competing phases and elements may have used any of our builds. Put on one zero, their energies agreed within 0.13 meV per atom in nine of ten, but about one magnetic run in fifty ended in another state."}, "notes": ["The hull is built from a list of measured and predicted phases of these elements, in the same method. Most of those were relaxed by a learned potential and then loosely by DFT, which in a few left the potential's cell as it was.", "In our tests the cohesive energies of 22 transition metals missed by 0.4 eV per atom on average, and a compound carries its elements' errors in proportion.", "A label such as Y1 counts that element's sites, in the structure's order.", "Our list of phases has no other structure of this formula, so none was compared.", "The gap in r²SCAN+rVV10 is typically 20 to 30% too narrow, by our tests."], "values": {"formation_energy_eV_per_atom": -3.206, "energy_above_hull_meV_per_atom": 14, "cohesive_energy_eV_per_atom": 6.09, "band_gap_eV": 4.22, "gap_is_direct": false, "least_direct_gap_eV": 4.49, "density_g_per_cm3": 4.9, "volume_Å3_per_atom": 19.63, "magnetic_order": "none", "dimensions_of_bonding": 2, "is_polar": true, "nearest_neighbours_Å": {"Sc–O": 2.05, "Y–O": 2.2, "Y–Br": 3.1}, "neighbours": {"Y1": "4 O (2 at 2.23 and 2 at 2.27 Å) and 4 Br at 3.10 Å [1 more Br at 3.94 Å]", "Y2": "4 O (1 at 2.20, 2 at 2.21 and 1 at 2.22 Å) and 4 Br (2 at 3.11 and 2 at 3.13 Å) [YO₄Br₄ square antiprism; 1 more Br at 3.87 Å]", "Sc": "4 O (2 at 2.05 and 2 at 2.09 Å) and 4 Br at 3.20 Å [ScO₄Br₄ square antiprism; 1 more Br at 3.70 Å]", "O1": "4 Y (2 at 2.20 and 2 at 2.23 Å)", "O2": "2 Sc at 2.09 Å and 2 Y at 2.22 Å", "O3": "1 Sc at 2.05 Å and 3 Y (2 at 2.21 and 1 at 2.27 Å)", "Br1 and Br2": "4 Y at 3.11 to 3.13 Å", "Br3": "2 Y at 3.10 Å and 2 Sc at 3.20 Å"}, "shortest_distances_of_other_pairs_Å": {"Y–Sc": 3.38, "Y–Y": 3.54, "Sc–Sc": 3.78}, "lowest_mixture_of_other_formulas": [{"formula": "YOBr", "space_group": "P4/nmm", "share_of_atoms": 0.75, "formation_energy_eV_per_atom": -3.268, "structure_is_from": "the Materials Project"}, {"formula": "ScOBr", "space_group": "Pmmn", "share_of_atoms": 0.25, "formation_energy_eV_per_atom": -3.077, "structure_is_from": "the Materials Project"}], "energy_above_that_mixture_meV_per_atom": 14}, "structure": {"cell": {"a": 3.778, "b": 7.546, "c": 16.529}, "sites": [["Y", "2a", 0, 0, 0], ["Y", "4e", 0.5, 0.2492, 0.1412], ["Sc", "2a", 0, 0, 0.516], ["O", "2b", 0.5, 0, 0.0715], ["O", "2b", 0.5, 0, 0.5707], ["O", "4d", 0, 0.243, 0.5713], ["Br", "2a", 0, 0, 0.2386], ["Br", "2a", 0, 0, 0.74], ["Br", "4e", 0.5, 0.2455, 0.4073]], "relaxed_in": "r²SCAN+rVV10", "before_relaxation": {"source": "a calculated one, made by putting other elements into a structure from the Materials Project or the Crystallography Open Database and relaxing it with the learned potential PET-OMat", "space_group": "Amm2", "cell": {"a": 3.809, "b": 7.584, "c": 17.937}, "sites": [["Y", "2a", 0, 0, 0], ["Y", "4e", 0.5, 0.2494, 0.1305], ["Sc", "2a", 0, 0, 0.5144], ["O", "2b", 0.5, 0, 0.0665], ["O", "2b", 0.5, 0, 0.5652], ["O", "4d", 0, 0.2431, 0.5663], ["Br", "2a", 0, 0, 0.2235], ["Br", "2a", 0, 0, 0.7243], ["Br", "4e", 0.5, 0.2478, 0.4116]]}}, "notes_on_the_results": {"notes": ["DFT reaches this structure both by itself and after a learned potential has taken the relaxation's first steps. No distortion of lower symmetry was looked for, except any that an order of spins or orbitals brings, so the crystal may be unstable against one.", "Through its 4 O and 4 Br, Y1 shares faces with 2 Y and 2 Sc, edges with 4 Y, and corners with 4 Sc. Through its 4 O and 4 Br, Y2 shares faces with 4 Y, edges with 2 Y and 2 Sc, and corners with 4 Y. Through its 4 O and 4 Br, Sc shares faces with 2 Y and 2 Sc, edges with 4 Y, and corners with 4 Y.", "The strongest bonds, judged by their lengths, form layers, and the shortest contact between those is Br–Br at 3.84 Å.", "The formation energy is relative to hcp Y (ferromagnetic in r²SCAN+rVV10, unlike the real metal; the moments lower that metal by about 40 meV per Y atom), hcp Sc (ferromagnetic in r²SCAN+rVV10, unlike the real metal; the moments lower that metal by about 40 meV per Sc atom), O₂ molecules and solid Br₂.", "No moments survive from a start with parallel spins.", "The band gap is indirect, from Γ to a point near k = (0.5, 0.32, 1). The least direct gap lies at the zone-boundary point k = (0.5, 0, 1). Here k is in the reciprocal axes of the conventional cell."]}, "run_times": {"relaxation_and_ground_state": ["The learned potential PET-MAD, first guess at the structure, which DFT may not use (12 atoms): 16 s on 4 vCPUs (Intel Xeon).", "r²SCAN+rVV10 single point, 2 runs (12 atoms, 40 k-points, spin-polarised): 17 to 23 s each on 4 vCPUs (Intel Xeon).", "r²SCAN+rVV10 relaxation, 3 runs (12 atoms): from 16 s (32 k-points, 3 steps) to 22 s (40 k-points, 6 steps) on 4 vCPUs (Intel Xeon), summing to 55 s.", "r²SCAN+rVV10 relaxation (12 atoms, 150 k-points, 2 steps): 8 s on 16 vCPUs (Intel Xeon).", "r²SCAN+rVV10 single point with band energies (12 atoms, 40 k-points, bands at 66 k-points): 7 s on 16 vCPUs (AMD EPYC).", "r²SCAN+rVV10 single point with band energies (12 atoms, 40 k-points, bands at 27 k-points): 16 s on 4 vCPUs (Intel Xeon).", "Together these used 12 vCPU-minutes."]}}